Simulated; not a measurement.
{"material": "NiAl(110) on N-ended Ta₂N(0001) (ε-Fe₂N structure)", "family": "metal films on conducting carbides and nitrides", "design": {"metal": "NiAl(110)", "substrate": "Ta2N(0001):N"}, "interface": "NiAl(110) on N-ended Ta₂N(0001) (ε-Fe₂N structure)", "metal_structure": "caesium chloride", "model": "A clean film on a clean face, at 0 K. It is strained to a common cell with at least six of its atoms to a layer, and never to a smaller one or a multiple of that, even where the two lattices match, so it usually meets the face at many different sites. The work of adhesion is the work to part them, or twice the metal's surface energy if that is less. The contact angle follows from it by the Young–Dupré equation.", "method": "r²SCAN+rVV10 with PAW at 450 eV, in the DFT code. The learned potential PET-MAD searched for the face's reconstruction and the film's placing, and DFT relaxed the lowest that it found, with the ceramic's lower half held and the film's outer layers rigid. There is no dipole correction. Each material's crystal and surface energy, and an insulator's band edges, were calculated once beforehand, and aren't among this design's timed runs.", "check_against_measurements": {"summary": "The work of adhesion was compared with published wetting, mostly read at second hand (Samsonov 1980, Xiao 1996, Nicholas 1998, Frage 2002, and others). Nearly all is of liquid drops, whose works were divided by 0.78, the median ratio of the liquids' measured tensions to the calculated surface energies. Only six pairs on these crystals were scored, too few for a verdict. Changes between Ag, Cu, Co and Ni on TiN were 0.89 J/m² off, against 1.68 for predicting none. The one change of substrate was 2.7 J/m² off, against a single doubtful angle for Co on ZrN, so the least change is supported only for a change of metal. On TiN and TiC, Ag, Cu, Co and Sn came out 0.5 to 1.2 J/m² too high. Pairs that reacted in the laboratory or were disputed were left out, though some are allowed here, such as Co on TiC. The angle was not scored, and the height is unchecked. Those six are all on the rock salt structure. Two that were found later, Cu on Mo₂C and Ag on Ti₂SnC, were missed by 0.1 and 0.2 J/m². The second was calculated to wet fully, so its value is just twice silver's surface energy. The other structures are unchecked, as are films of Sb, Bi and compounds.", "properties": {"work of adhesion": {"bar": "missed, with an error in a change of 1.30 J/m² where at most 0.45 was allowed, on 4 independent changes where 8 were needed", "least_change_taken_as_resolved": "1.5 J/m²"}}}, "warnings": ["This face's ending names its highest atoms, or an ionic crystal's highest cation, which needn't make up its whole outer plane.", "The film is perfectly ordered, and none of its elements is let gather at a face. Its contact angle is only formal."], "work_of_adhesion_J_per_m2": 2.24, "work_to_part_J_per_m2": 2.24, "work_to_part_before_sides_relax_J_per_m2": 3.37, "work_to_part_by_PET_MAD_J_per_m2": 2.03, "given_back_as_sides_relax_J_per_m2": {"film": 0.39, "ceramic": 0.74}, "contact_angle_degrees": 83, "metal_surface_energy_J_per_m2": 2.0, "ceramic_surface_energy_mean_of_both_faces_J_per_m2": 3.24, "first_layer_above_highest_ceramic_atom_angstrom": 1.38, "first_layer_to_nearest_ceramic_atom": {"Al–Ta": {"least_angstrom": 2.68, "mean_angstrom": 2.87, "film_atoms": 12, "film_atoms_near_the_least": 11, "near_means_within_angstrom": 0.35}, "Al–N": {"least_angstrom": 1.88, "mean_angstrom": 2.17, "film_atoms": 12, "film_atoms_near_the_least": 10, "near_means_within_angstrom": 0.35}, "Ni–Ta": {"least_angstrom": 2.68, "mean_angstrom": 2.82, "film_atoms": 12, "film_atoms_near_the_least": 12, "near_means_within_angstrom": 0.35}, "Ni–N": {"least_angstrom": 1.9, "mean_angstrom": 2.32, "film_atoms": 12, "film_atoms_near_the_least": 8, "near_means_within_angstrom": 0.35}}, "in_the_top_angstrom_of_a_cell_of_the_bare_face": "2 N and 3 Ta", "area_angstrom2": 144.8, "film_principal_strains": [0.0667, -0.0202], "angle_as_laid_between_film_shortest_in_plane_bond_and_face_shortest_repeat_degrees": 0.0, "k_mesh": [5, 1, 1], "crystals": ["Ta₂N is indexed in P-31m, with a = 5.279 Å, c = 4.921 Å, as DFT relaxed it. It started from the Materials Project's entry mp-1079438, which PET-MAD relaxed first.", "NiAl is indexed in Pm-3m, with a = 2.857 Å, as DFT relaxed it. It started from the Crystallography Open Database's entry 9008802, which PET-MAD relaxed first."], "structure_relaxed_by_PET_MAD": {"cell_angstrom": [[5.279, 0.0, 0.0], [-0.0, 27.43, 0.0], [0.0, 0.0, 26.926]], "elements": ["Ta", "Ta", "Ta", "Ta", "Ta", "Ta", "Ta", "Ta", "Ta", "Ta", "Ta", "Ta", "Ta", "Ta", "Ta", "Ta", "Ta", "Ta", "N", "N", "N", "N", "N", "N", "Ta", "Ta", "Ta", "Ta", "Ta", "Ta", "Ta", "Ta", "Ta", "Ta", "Ta", "Ta", "Ta", "Ta", "Ta", "Ta", "Ta", "Ta", "N", "N", "N", "N", "N", "N", "N", "N", "N", "N", "N", "N", "Ta", "Ta", "Ta", "Ta", "Ta", "Ta", "Ta", "Ta", "Ta", "Ta", "Ta", "Ta", "Ta", "Ta", "Ta", "Ta", "Ta", "Ta", "N", "N", "N", "N", "N", "N", "Ta", "Ta", "Ta", "Ta", "Ta", "Ta", "Ta", "Ta", "Ta", "Ta", "Ta", "Ta", "Ta", "Ta", "Ta", "Ta", "Ta", "Ta", "N", "N", "N", "N", "N", "N", "N", "N", "N", "N", "N", "N", "Al", "Al", "Al", "Al", "Al", "Al", "Al", "Al", "Al", "Al", "Al", "Al", "Ni", "Ni", "Ni", "Ni", "Ni", "Ni", "Ni", "Ni", "Ni", "Ni", "Ni", "Ni", "Al", "Al", "Al", "Al", "Al", "Al", "Al", "Al", "Al", "Al", "Al", "Al", "Ni", "Ni", "Ni", "Ni", "Ni", "Ni", "Ni", "Ni", "Ni", "Ni", "Ni", "Ni", "Al", "Al", "Al", "Al", "Al", "Al", "Al", "Al", "Al", "Al", "Al", "Al", "Ni", "Ni", "Ni", "Ni", "Ni", "Ni", "Ni", "Ni", "Ni", "Ni", "Ni", "Ni", "Al", "Al", "Al", "Al", "Al", "Al", "Al", "Al", "Al", "Al", "Al", "Al", "Ni", "Ni", "Ni", "Ni", "Ni", "Ni", "Ni", "Ni", "Ni", "Ni", "Ni", "Ni"], "positions_angstrom": [[1.722, 2.978, 5.5], [4.362, 7.549, 5.5], [1.722, 12.121, 5.5], [4.362, 16.693, 5.5], [1.722, 21.264, 5.5], [4.362, 25.836, 5.5], [4.36, 1.595, 5.501], [1.721, 6.167, 5.501], [4.36, 10.738, 5.501], [1.721, 15.31, 5.501], [4.36, 19.882, 5.501], [1.721, 24.454, 5.501], [1.843, 27.429, 5.504], [4.483, 4.571, 5.504], [1.843, 9.143, 5.504], [4.483, 13.714, 5.504], [1.843, 18.286, 5.504], [4.482, 22.858, 5.504], [0.001, 0.0, 6.625], [2.64, 4.572, 6.625], [0.001, 9.144, 6.625], [2.64, 13.715, 6.625], [0.001, 18.287, 6.625], [2.64, 22.859, 6.625], [0.874, 1.514, 7.87], [3.513, 6.085, 7.87], [0.874, 10.657, 7.87], [3.513, 15.229, 7.87], [0.874, 19.8, 7.87], [3.513, 24.372, 7.87], [3.513, 3.058, 7.87], [0.874, 7.63, 7.87], [3.513, 12.202, 7.87], [0.874, 16.774, 7.87], [3.513, 21.345, 7.87], [0.874, 25.917, 7.87], [3.531, 0.0, 7.868], [0.892, 4.572, 7.868], [3.531, 9.143, 7.868], [0.892, 13.715, 7.868], [3.531, 18.287, 7.868], [0.892, 22.858, 7.868], [2.639, 1.524, 9.115], [5.279, 6.096, 9.115], [2.639, 10.667, 9.115], [5.279, 15.239, 9.115], [2.639, 19.811, 9.115], [5.279, 24.382, 9.115], [-0.0, 3.048, 9.115], [2.64, 7.62, 9.115], [-0.0, 12.191, 9.115], [2.639, 16.763, 9.115], [-0.0, 21.335, 9.115], [2.639, 25.906, 9.115], [1.742, 3.038, 10.36], [4.407, 7.607, 10.36], [1.774, 12.183, 10.386], [4.398, 16.747, 10.378], [1.755, 21.322, 10.374], [4.386, 25.908, 10.377], [4.386, 1.536, 10.38], [1.749, 6.102, 10.373], [4.414, 10.675, 10.348], [1.767, 15.236, 10.372], [4.394, 19.809, 10.374], [1.75, 24.401, 10.367], [1.759, 0.003, 10.388], [4.39, 4.577, 10.374], [1.782, 9.142, 10.365], [4.421, 13.71, 10.382], [1.764, 18.279, 10.384], [4.4, 22.86, 10.379], [-0.014, 0.018, 11.574], [2.595, 4.588, 11.557], [0.043, 9.138, 11.545], [2.676, 13.695, 11.576], [-0.002, 18.266, 11.576], [2.652, 22.855, 11.562], [0.864, 1.513, 12.846], [3.461, 6.102, 12.844], [0.875, 10.664, 12.799], [3.496, 15.208, 12.828], [0.825, 19.799, 12.814], [3.449, 24.383, 12.851], [3.454, 3.062, 12.753], [0.908, 7.64, 12.839], [3.556, 12.218, 12.901], [0.845, 16.766, 12.868], [3.46, 21.323, 12.868], [0.79, 25.914, 12.837], [3.511, -0.007, 12.825], [0.824, 4.556, 12.798], [3.549, 9.184, 12.692], [0.946, 13.725, 12.812], [3.533, 18.282, 12.817], [0.889, 22.882, 12.75], [2.661, 1.56, 14.0], [-0.049, 6.093, 13.867], [2.653, 10.556, 13.986], [-0.01, 15.198, 14.03], [2.577, 19.759, 13.957], [-0.048, 24.312, 13.929], [-0.125, 3.006, 13.953], [2.736, 7.747, 13.905], [0.112, 12.219, 14.011], [2.642, 16.763, 14.018], [0.048, 21.424, 13.941], [2.568, 25.98, 13.948], [4.548, 22.852, 15.147], [5.806, 20.59, 15.556], [7.259, 25.036, 15.455], [3.891, 29.674, 15.393], [5.526, 27.464, 15.366], [7.51, 32.045, 15.339], [3.31, 36.628, 15.374], [5.389, 34.356, 15.539], [7.052, 39.004, 15.355], [3.938, 43.556, 15.379], [5.325, 41.178, 15.405], [7.443, 45.754, 15.302], [7.556, 22.732, 15.058], [3.208, 20.553, 15.574], [4.766, 25.249, 15.531], [6.495, 29.743, 15.431], [2.945, 27.385, 15.466], [4.823, 31.993, 15.269], [5.666, 36.664, 15.139], [2.64, 34.352, 15.59], [4.417, 38.9, 15.495], [6.51, 43.475, 15.452], [2.741, 41.198, 15.35], [5.012, 45.793, 15.343], [5.623, 24.014, 17.436], [7.374, 21.773, 17.395], [3.789, 26.323, 17.446], [5.571, 30.894, 17.394], [7.307, 28.592, 17.416], [3.789, 33.147, 17.395], [5.466, 37.757, 17.38], [7.13, 35.519, 17.438], [3.697, 40.074, 17.417], [5.602, 44.605, 17.409], [7.31, 42.321, 17.412], [3.928, 46.831, 17.438], [4.676, 21.759, 17.371], [6.581, 46.846, 17.422], [3.043, 24.002, 17.338], [4.67, 28.61, 17.379], [6.444, 26.314, 17.365], [2.943, 30.844, 17.328], [4.454, 35.516, 17.373], [6.458, 33.145, 17.355], [2.824, 37.8, 17.394], [4.634, 42.331, 17.407], [6.378, 40.067, 17.403], [2.955, 44.598, 17.371], [3.791, 22.89, 19.405], [5.55, 20.605, 19.405], [7.31, 25.176, 19.405], [3.791, 29.748, 19.405], [5.55, 27.462, 19.405], [7.31, 32.034, 19.405], [3.791, 36.606, 19.405], [5.55, 34.32, 19.405], [7.31, 38.891, 19.405], [3.791, 43.463, 19.405], [5.55, 41.177, 19.405], [7.31, 45.749, 19.405], [6.43, 22.89, 19.405], [2.911, 20.605, 19.405], [4.671, 25.176, 19.405], [6.43, 29.748, 19.405], [2.911, 27.462, 19.405], [4.671, 32.034, 19.405], [6.43, 36.606, 19.405], [2.911, 34.32, 19.405], [4.671, 38.891, 19.405], [6.43, 43.463, 19.405], [2.911, 41.177, 19.405], [4.671, 45.749, 19.405], [5.55, 24.033, 21.426], [7.31, 21.748, 21.426], [3.791, 26.319, 21.426], [5.55, 30.891, 21.426], [7.31, 28.605, 21.426], [3.791, 33.177, 21.426], [5.55, 37.748, 21.426], [7.31, 35.463, 21.426], [3.791, 40.034, 21.426], [5.55, 44.606, 21.426], [7.31, 42.32, 21.426], [3.791, 46.892, 21.426], [4.671, 21.748, 21.426], [6.43, 46.892, 21.426], [2.911, 24.033, 21.426], [4.671, 28.605, 21.426], [6.43, 26.319, 21.426], [2.911, 30.891, 21.426], [4.671, 35.463, 21.426], [6.43, 33.177, 21.426], [2.911, 37.748, 21.426], [4.671, 42.32, 21.426], [6.43, 40.034, 21.426], [2.911, 44.606, 21.426]]}, "structure_relaxed_by_DFT": {"cell_angstrom": [[5.279, 0.0, 0.0], [-0.0, 27.43, 0.0], [0.0, 0.0, 26.926]], "elements": ["Ta", "Ta", "Ta", "Ta", "Ta", "Ta", "Ta", "Ta", "Ta", "Ta", "Ta", "Ta", "Ta", "Ta", "Ta", "Ta", "Ta", "Ta", "N", "N", "N", "N", "N", "N", "Ta", "Ta", "Ta", "Ta", "Ta", "Ta", "Ta", "Ta", "Ta", "Ta", "Ta", "Ta", "Ta", "Ta", "Ta", "Ta", "Ta", "Ta", "N", "N", "N", "N", "N", "N", "N", "N", "N", "N", "N", "N", "Ta", "Ta", "Ta", "Ta", "Ta", "Ta", "Ta", "Ta", "Ta", "Ta", "Ta", "Ta", "Ta", "Ta", "Ta", "Ta", "Ta", "Ta", "N", "N", "N", "N", "N", "N", "Ta", "Ta", "Ta", "Ta", "Ta", "Ta", "Ta", "Ta", "Ta", "Ta", "Ta", "Ta", "Ta", "Ta", "Ta", "Ta", "Ta", "Ta", "N", "N", "N", "N", "N", "N", "N", "N", "N", "N", "N", "N", "Al", "Al", "Al", "Al", "Al", "Al", "Al", "Al", "Al", "Al", "Al", "Al", "Ni", "Ni", "Ni", "Ni", "Ni", "Ni", "Ni", "Ni", "Ni", "Ni", "Ni", "Ni", "Al", "Al", "Al", "Al", "Al", "Al", "Al", "Al", "Al", "Al", "Al", "Al", "Ni", "Ni", "Ni", "Ni", "Ni", "Ni", "Ni", "Ni", "Ni", "Ni", "Ni", "Ni", "Al", "Al", "Al", "Al", "Al", "Al", "Al", "Al", "Al", "Al", "Al", "Al", "Ni", "Ni", "Ni", "Ni", "Ni", "Ni", "Ni", "Ni", "Ni", "Ni", "Ni", "Ni", "Al", "Al", "Al", "Al", "Al", "Al", "Al", "Al", "Al", "Al", "Al", "Al", "Ni", "Ni", "Ni", "Ni", "Ni", "Ni", "Ni", "Ni", "Ni", "Ni", "Ni", "Ni"], "positions_angstrom": [[1.722, 2.978, 5.5], [4.362, 7.549, 5.5], [1.722, 12.121, 5.5], [4.362, 16.693, 5.5], [1.722, 21.264, 5.5], [4.362, 25.836, 5.5], [4.36, 1.595, 5.501], [1.721, 6.167, 5.501], [4.36, 10.738, 5.501], [1.721, 15.31, 5.501], [4.36, 19.882, 5.501], [1.721, 24.454, 5.501], [1.843, 27.429, 5.504], [4.483, 4.571, 5.504], [1.843, 9.143, 5.504], [4.483, 13.714, 5.504], [1.843, 18.286, 5.504], [4.482, 22.858, 5.504], [0.001, 0.0, 6.625], [2.64, 4.572, 6.625], [0.001, 9.144, 6.625], [2.64, 13.715, 6.625], [0.001, 18.287, 6.625], [2.64, 22.859, 6.625], [0.874, 1.514, 7.87], [3.513, 6.085, 7.87], [0.874, 10.657, 7.87], [3.513, 15.229, 7.87], [0.874, 19.8, 7.87], [3.513, 24.372, 7.87], [3.513, 3.058, 7.87], [0.874, 7.63, 7.87], [3.513, 12.202, 7.87], [0.874, 16.774, 7.87], [3.513, 21.345, 7.87], [0.874, 25.917, 7.87], [3.531, 0.0, 7.868], [0.892, 4.572, 7.868], [3.531, 9.143, 7.868], [0.892, 13.715, 7.868], [3.531, 18.287, 7.868], [0.892, 22.858, 7.868], [2.639, 1.524, 9.115], [5.279, 6.096, 9.115], [2.639, 10.667, 9.115], [5.279, 15.239, 9.115], [2.639, 19.811, 9.115], [5.279, 24.382, 9.115], [0.0, 3.048, 9.115], [2.64, 7.62, 9.115], [0.0, 12.191, 9.115], [2.639, 16.763, 9.115], [0.0, 21.335, 9.115], [2.639, 25.906, 9.115], [1.751, 3.045, 10.357], [4.398, 7.61, 10.361], [1.77, 12.182, 10.382], [4.4, 16.75, 10.375], [1.754, 21.322, 10.364], [4.396, 25.891, 10.373], [4.397, 1.534, 10.375], [1.752, 6.109, 10.373], [4.404, 10.68, 10.342], [1.762, 15.244, 10.357], [4.393, 19.816, 10.359], [1.754, 24.392, 10.354], [1.765, -0.003, 10.388], [4.394, 4.58, 10.37], [1.756, 9.149, 10.355], [4.408, 13.707, 10.382], [1.764, 18.279, 10.383], [4.389, 22.856, 10.382], [-0.007, -0.0, 11.557], [2.611, 4.586, 11.548], [0.013, 9.149, 11.532], [2.648, 13.712, 11.56], [-0.012, 18.282, 11.55], [2.62, 22.856, 11.55], [0.896, 1.538, 12.804], [3.468, 6.115, 12.837], [0.834, 10.702, 12.788], [3.487, 15.258, 12.783], [0.807, 19.832, 12.788], [3.404, 24.412, 12.824], [3.478, 3.048, 12.755], [0.889, 7.622, 12.802], [3.507, 12.215, 12.879], [0.85, 16.776, 12.828], [3.438, 21.319, 12.839], [0.774, 25.895, 12.853], [3.493, 0.0, 12.765], [0.813, 4.548, 12.757], [3.501, 9.185, 12.671], [0.884, 13.755, 12.766], [3.499, 18.306, 12.769], [0.824, 22.889, 12.71], [2.671, 1.547, 13.972], [-0.032, 6.098, 13.843], [2.594, 10.554, 13.937], [-0.031, 15.233, 13.99], [2.567, 19.788, 13.912], [-0.114, 24.299, 13.883], [-0.091, 3.017, 13.925], [2.702, 7.731, 13.868], [0.02, 12.278, 13.91], [2.632, 16.792, 13.987], [-0.002, 21.431, 13.917], [2.579, 26.012, 13.91], [4.477, 22.859, 15.156], [5.824, 20.61, 15.532], [7.411, 25.1, 15.499], [3.887, 29.704, 15.403], [5.532, 27.483, 15.318], [7.519, 32.045, 15.303], [3.355, 36.612, 15.349], [5.509, 34.359, 15.534], [7.198, 38.95, 15.427], [3.94, 43.55, 15.368], [5.429, 41.185, 15.408], [7.428, 45.765, 15.281], [7.488, 22.784, 15.087], [3.185, 20.561, 15.545], [4.924, 25.238, 15.528], [6.511, 29.751, 15.347], [2.979, 27.413, 15.418], [4.768, 32.022, 15.164], [5.654, 36.672, 15.061], [2.776, 34.311, 15.579], [4.564, 38.925, 15.483], [6.524, 43.462, 15.399], [2.739, 41.205, 15.291], [5.017, 45.794, 15.293], [5.767, 23.982, 17.368], [7.427, 21.766, 17.372], [3.833, 26.324, 17.399], [5.607, 30.901, 17.332], [7.327, 28.597, 17.368], [3.856, 33.121, 17.363], [5.532, 37.731, 17.345], [7.191, 35.518, 17.393], [3.742, 40.078, 17.372], [5.62, 44.596, 17.359], [7.338, 42.319, 17.37], [3.953, 46.825, 17.39], [4.724, 21.736, 17.364], [6.598, 46.848, 17.388], [3.241, 23.961, 17.257], [4.689, 28.626, 17.354], [6.45, 26.357, 17.343], [2.942, 30.842, 17.315], [4.493, 35.499, 17.333], [6.542, 33.137, 17.341], [2.934, 37.792, 17.378], [4.643, 42.321, 17.371], [6.421, 40.053, 17.377], [2.968, 44.607, 17.336], [3.823, 22.879, 19.36], [5.583, 20.593, 19.36], [7.342, 25.165, 19.36], [3.823, 29.736, 19.36], [5.583, 27.45, 19.36], [7.342, 32.022, 19.36], [3.823, 36.594, 19.36], [5.583, 34.308, 19.36], [7.342, 38.88, 19.36], [3.823, 43.451, 19.36], [5.583, 41.166, 19.36], [7.342, 45.737, 19.36], [6.463, 22.879, 19.36], [2.943, 20.593, 19.36], [4.703, 25.165, 19.36], [6.463, 29.736, 19.36], [2.943, 27.45, 19.36], [4.703, 32.022, 19.36], [6.463, 36.594, 19.36], [2.943, 34.308, 19.36], [4.703, 38.88, 19.36], [6.463, 43.451, 19.36], [2.943, 41.166, 19.36], [4.703, 45.737, 19.36], [5.583, 24.022, 21.38], [7.342, 21.736, 21.38], [3.823, 26.308, 21.38], [5.583, 30.879, 21.38], [7.342, 28.593, 21.38], [3.823, 33.165, 21.38], [5.583, 37.737, 21.38], [7.342, 35.451, 21.38], [3.823, 40.023, 21.38], [5.583, 44.594, 21.38], [7.342, 42.308, 21.38], [3.823, 46.88, 21.38], [4.703, 21.736, 21.38], [6.463, 46.88, 21.38], [2.943, 24.022, 21.38], [4.703, 28.593, 21.38], [6.463, 26.308, 21.38], [2.943, 30.879, 21.38], [4.703, 35.451, 21.38], [6.463, 33.165, 21.38], [2.943, 37.737, 21.38], [4.703, 42.308, 21.38], [6.463, 40.023, 21.38], [2.943, 44.594, 21.38]]}, "notes_on_the_results": {"warnings": ["The ceramic's top, from which the height is taken, is at its highest N, and 0.26 Å above the bare face's. Of the atoms in its outer 1 Å, 12 of 12 N have risen by 0.12 to 0.26 Å and 1 of 18 Ta has sunk by 0.13 Å. The rest have kept their heights within 0.1 Å."]}, "run_times": ["search of a film's placings with PET-MAD (204 atoms): 180 s on 16 vCPUs (AMD EPYC).", "r²SCAN+rVV10 relaxation of a slab, 5 runs (96 to 204 atoms): 78 to 997 s each on 16 vCPUs (AMD EPYC, Intel Xeon)."]}